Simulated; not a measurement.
{"formula": "CdSnAs2", "space_group": "I-42d", "property": "dilute substitutional solute", "of": {"solute": "Sr"}, "method": {"name": "r²SCAN+rVV10 supercell, relaxed in a fixed cell and corrected for its strain", "program": "dft", "known_error": "In pure non-magnetic metals, plain r²SCAN missed 22 measured heats of solution by 0.13 eV on average and up to 0.5, 32 changes of volume by 0.6 Å³ and up to 3.8, with transition metals' the worst, and 18 bindings with a vacancy by 0.07 eV and up to 0.2, and all three heats at saturation were 0.3 to 0.7 eV too high; no compound was checked."}, "notes": ["One atom of Sr took the place of one of Cd or Sn or As in a supercell of 48 atoms that repeats every 11.4 Å, and the atoms were relaxed in the fixed cell. Each of three unlike sites was calculated.", "The values leave out spin–orbit coupling."], "caution": "Some of these results are doubtful; see the notes after them.", "structure": {"cell": {"a": 6.116, "c": 11.964}, "sites": [["Cd", "4a", 0, 0, 0], ["Sn", "4b", 0, 0, 0.5], ["As", "8d", 0.2541, 0.25, 0.125]], "relaxed_in": "r²SCAN+rVV10", "starting_structure": "a calculated one from the Materials Project"}, "values": {"replaces": "Cd", "heat_of_solution_from_its_element_eV": -1.46, "chemical_potential_of_the_replaced_atom_for_that_heat_from_its_element_eV": -0.52, "heat_of_solution_at_saturation_eV": 1.49, "change_of_volume_Å3_per_solute_atom": 22.2}, "ground_state": {"method": "r²SCAN+rVV10", "program": "dft", "energy_above_hull_meV_per_atom": 0, "magnetic_order": "none"}, "notes_on_the_results": {"notes": ["Its heat of solution on Cd is −1.46 eV, counted from fcc Sr (space group Fm-3m, ferromagnetic in r²SCAN+rVV10, unlike the real metal; the moments lower that metal by about 8 meV per Sr atom), so dissolving it gives off heat. That is for the growth of the host that favours the solute most, with a chemical potential, counted from the element at 0 K, of −0.52 eV for Cd, in equilibrium with solid SnAs from the Materials Project and solid SnAs₃ (structure by analogy). The heat would be −0.37 eV on Sn and 0.09 eV on As, in the growth that favours each. So those differences needn't be site preferences. The Sr prefers the site of Cd to that of Sn by 1.27 eV where the host is grown poorest in Cd, the site of Cd to that of Sn by 0.97 eV where it is poorest in Sn, and the site of Cd to that of Sn by 0.92 eV where it is poorest in As. At saturation the heat on Cd is 1.49 eV, with chemical potentials, counted from the elements at 0 K, of −2.92 eV for Sr and −0.48 eV for Cd, in equilibrium with solid SrAs₃ from the Materials Project, solid SrCd₂As₂ from the Materials Project and solid SrSn₃As₄ (structure by analogy). That heat depends on how stable solid SrSn₃As₄ really is, for which only a predicted structure was used. The higher the heat at saturation, the less dissolves.", "With the Sr on Cd, relaxing moves the nearest atoms: 4 As by 0.13 to 0.37 Å outwards. The Sr ends 0.18 Å off the site, and as nearest neighbours has 4 As at 2.92 Å. By the cell's stress and the host's bulk modulus, each atom of Sr would swell the crystal by 22.2 Å³, or 79% of a mean atom's volume. For the fixed cell's strain, 0.04 eV has been taken off its energy there. For a large misfit, larger cells changed the heats by up to 0.2 eV in our three tests, and may change them by more. This state has no moments, and no run started with one on the solute.", "With the Sr on Sn, a check fails. Of the 27 atoms over 5.1 Å away, it moves 1 by more than the 0.5 Å that is allowed. The largest such move is As's 0.62 Å, so the supercell may be too small for it, or the crystal unstable. With the Sr on As, a check fails. It seems to shift the Fermi level of so small a supercell, which can make its energy far too high. That bears only on a much dearer site's figure.", "No site between the atoms was calculated. Each cell was relaxed again after the Sr had been pushed 0.3 Å off its place, so that no symmetry could hold it. That gained no more than 0.02 eV. A lower form may still have been missed. Zero-point motion and the entropy of vibrations are left out.", "Only the neutral solute was calculated. The host's bands only touch or overlap slightly, so the real crystal may have a gap, and a charged solute may then cost less.", "The remaining notes are on the crystal's structure and ground state.", "The ground state's bands, in r²SCAN+rVV10, touch or overlap only slightly, and that functional can close a real gap."]}, "run_times": {"this_property": ["Choice of a supercell: 3 s on 16 vCPUs (AMD EPYC).", "r²SCAN+rVV10 single point (8 atoms, 720 k-points): 41 s on 16 vCPUs (AMD EPYC).", "r²SCAN+rVV10 single point, 5 runs: from 35 s (8 atoms, 720 k-points) to 4.7 min (48 atoms, 120 k-points) on 16 vCPUs (AMD EPYC), summing to 14 min.", "r²SCAN+rVV10 relaxation in a fixed cell, 9 runs (48 atoms, 12 k-points): from 47 s (4 steps) to 3.2 min (17 steps) on 16 vCPUs (AMD EPYC), summing to 14 min.", "Together these used 7.7 vCPU-hours.", "Its runs, timed or not, include those on the perfect crystal, but not any shared ones behind its elements' energies and its competing phases."]}}